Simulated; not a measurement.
{"formula": "Cu2GaBSe4", "space_group": "I-4", "property": "band gap under pressure", "method": {"name": "r²SCAN, from cells of slightly less and more volume with the shape and atoms relaxed, at 0 K", "program": "dft", "known_error": "In our tests of r²SCAN on nine mostly stiff crystals without moments, the gap's dE/d ln V was on average 1.0 eV from the measured one and its dE/dP 7 meV per GPa, though a soft crystal's error per GPa can be many times that."}, "notes": ["The remaining notes are on the crystal's structure and ground state.", "r²SCAN puts Cu's and Ag's filled d levels too high, so such a compound's gap is typically 0.6 to 1.1 eV too narrow, and can close."], "values": {"gap_slope_with_pressure_meV_per_GPa": 72.8, "gap_slope_with_log_volume_eV": -5.93, "least_direct_gap_slope_with_log_volume_eV": -5.93, "hydrostatic_bulk_modulus_GPa": 81.5}, "structure": {"cell": {"a": 5.434, "c": 10.452}, "sites": [["Cu", "2a", 0, 0, 0], ["Cu", "2c", 0, 0.5, 0.25], ["Ga", "2b", 0, 0, 0.5], ["B", "2d", 0, 0.5, 0.75], ["Se", "8g", 0.2204, 0.2728, 0.8635]], "relaxed_in": "r²SCAN", "starting_structure": "a calculated one, made by putting other elements into a structure from the Materials Project or the Crystallography Open Database and relaxing it with the learned potential PET-OMat"}, "ground_state": {"method": "r²SCAN", "program": "dft", "energy_above_hull_meV_per_atom": 36, "band_gap_eV": 1.29, "magnetic_order": "none"}, "notes_on_the_results": {"notes": ["With 2% less and more volume (steps of 0.02 in ln V), and the shape and atoms relaxed, the pressure changes by +1.71 and −1.55 GPa, which is a bulk modulus of 81.5 GPa. Each 1% of volume changes a by 0.35% and c by 0.31%.", "The r²SCAN gap changes by +120 meV when squeezed and by −117 meV when stretched, so dE/d ln V is −5.93 eV and dE/dP is 72.8 meV per GPa.", "The gap stays direct, so the least direct gap has nearly the same slope."]}, "run_times": {"this_property": ["r²SCAN relaxation in a fixed cell, 5 runs (8 atoms, 245 k-points): from 7 s to 14 s (both of those: 2 steps) on 16 vCPUs (AMD EPYC), summing to 48 s.", "r²SCAN single point with band energies, 3 runs (8 atoms, 75 k-points, bands at 24 k-points): 9 to 10 s each on 4 vCPUs (AMD EPYC), summing to 28 s.", "Together these used 15 vCPU-minutes."]}}